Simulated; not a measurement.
{"material": "amorphous SiO₂/largely crystalline HfO₂ with an oxide layer of 50% B and 50% V", "family": "dipole layers between amorphous silica and largely crystalline hafnia", "design": {"dopant": "B", "codopant": "V", "share": 50}, "added_cations_1e14_per_cm2": {"B": 3.63, "V": 3.63}, "method": "Learned potentials made this structure. NEP89 quenched the two films, and PET-MAD relaxed them, and then, with every mass set to 25 u, melted the middle of the stack at 5000 K, held it at 3200 K for 4.5 ps, cooled it to 1400 K in 9 ps and then to 100 K, and relaxed it. r²SCAN at 500 eV (PAW, Γ point, dipole correction) then relaxed it for up to 12 steps, towards 0.12 eV/Å. Atoms tagged 0 stayed where the potentials put them, and those tagged 2 moved as one body. The undoped stacks' and crystalline oxides' values were calculated beforehand in the DFT code, with the same PAW files. A threshold shift is the vacuum step of a blank, which is the same stack with a layer of HfO₂, less this stack's.", "check_against_measurements": "This method missed its check: for six elements, differences between mean shifts were 0.32 V off, where 0.25 was allowed and predicting no change gives 0.44. That supports a large change's direction, and not its size. The other quantities are unchecked. No measured shift was compared for B. No measured shift was compared for V.", "limits": "There is no silicon channel, gate metal or fixed charge, and the layer was put at the interface by hand. The potentials have no explicit long-range electrostatics. PET-MAD's energies favour large dipoles more than r²SCAN's do, so it probably exaggerates differences between layers. The slab's free faces can set its gap. The melt's height is fixed by an assumed volume for each oxide, which the added thickness mostly repeats.", "note": "This is one small glass. Its step scatters from glass to glass by 0.6 to 1.2 V, depending on the layer, so only the mean of many is a prediction. A state's shares are as the DFT code divides it among the atoms, and another division would give other shares.", "zero_of_the_shifts": "The blank only adds HfO₂ to HfO₂, which should shift nothing, yet its vacuum step lies 0.26 ± 0.05 V from that of the stack with no layer, for an unknown cause. So the zero of these shifts is unsure by about that much, and those from the blank were mostly more negative than the measured ones. This layer's mean shift is negative from the blank and positive from the stack with no layer, so the calculation doesn't show which way it moves a threshold.", "threshold_shift_of_all_cells_V": {"mean": -0.164, "standard_error": 0.074, "cells": 119, "mean_from_the_stack_with_no_layer": 0.111}, "r2SCAN": {"vacuum_step_hafnia_less_silica_eV": -0.815, "slab_gap_eV": 2.005, "highest_filled_state_shares": {"Si": 0.0, "O": 0.95, "Hf": 0.05, "B": 0.0, "V": 0.0}, "lowest_empty_state_shares": {"Si": 0.0, "O": 0.24, "Hf": 0.01, "B": 0.01, "V": 0.74}, "threshold_shift_V": -0.786, "largest_force_left_eV_per_angstrom": 0.536, "dopants": {"B": {"effective_coordination_number": 2.73, "oxygen_bond_angstrom": 1.347, "share_of_its_oxygens_on_Si": 0.0, "share_of_its_oxygens_on_Hf": 0.55}, "V": {"effective_coordination_number": 3.61, "oxygen_bond_angstrom": 1.7, "share_of_its_oxygens_on_Si": 0.0, "share_of_its_oxygens_on_Hf": 0.47}}, "Si_O_Si_bridges": 48, "oxygens_on_one_Si": 0, "O_O_bonds": 0}, "structure_from_the_learned_potentials": {"cell_angstrom": [10.5, 10.5, 29.0], "elements": "Si Si Si Si O Si O O O O O O O O Si O Si O O O O Si Si O Si O Si Si O Si O Si O O Si O O Si Si O Si O O O Si O Si O O O O O O O O Si O O O Si O O O O O O Si O O O Si O O O O Hf Hf Hf O O Hf O Hf O Hf O O Hf O O Hf Hf O O Hf Hf O O Hf Hf O O O O Hf O O Hf O Hf O O Hf O O O O O O O Hf O O O O Hf Hf O O O O O Hf Hf O O O O O O O O Hf Hf B O O O B O O O O O O O V B V V B O O O O O O V", "tags": "101101010100101010011001100100000010100100011100110111110010110101011110122222222111122111122121111111221112212121212212111211212211122212122222111111111111111111111111", "positions_angstrom": [[5.147, 9.985, 11.789], [0.029, 0.477, 6.048], [3.885, 2.117, 11.348], [1.362, 1.154, 9.711], [0.359, 4.674, 5.409], [9.232, 2.488, 10.785], [9.82, 3.483, 7.431], [8.608, 1.182, 11.518], [0.684, 6.24, 7.618], [6.767, 9.749, 11.66], [0.181, 1.954, 5.396], [3.672, 9.9, 7.7], [10.209, 7.613, 9.784], [10.15, 7.222, 5.42], [4.44, 3.946, 9.303], [7.643, 7.976, 5.498], [10.281, 6.21, 8.946], [6.54, 6.491, 7.296], [8.519, 3.264, 5.128], [4.741, 10.162, 10.165], [1.349, 8.124, 11.83], [5.299, 6.483, 8.308], [2.772, 0.63, 7.099], [1.532, 3.248, 15.799], [8.254, 10.116, 11.163], [7.267, 3.893, 7.35], [9.726, 9.904, 8.569], [2.793, 4.707, 11.516], [4.418, 3.445, 7.799], [9.18, 8.419, 5.924], [9.658, 9.838, 5.249], [4.358, 3.107, 6.229], [4.987, 6.878, 5.217], [2.139, 1.494, 8.327], [10.445, 4.96, 11.581], [1.559, 10.446, 6.256], [4.078, 8.658, 12.073], [0.732, 6.16, 5.988], [6.57, 6.749, 5.708], [5.279, 7.995, 8.872], [3.713, 6.039, 5.88], [9.44, 8.628, 7.543], [3.912, 6.239, 7.484], [4.885, 2.651, 10.175], [4.144, 9.135, 9.075], [3.243, 6.266, 11.619], [8.556, 4.02, 8.305], [9.779, 0.637, 7.493], [4.709, 1.04, 12.236], [9.848, 6.399, 12.056], [2.232, 6.563, 5.487], [0.18, 2.158, 10.142], [5.392, 5.281, 9.402], [9.32, 9.057, 11.838], [8.305, 3.088, 9.598], [10.304, 7.843, 11.409], [7.074, 5.351, 5.057], [8.817, 5.601, 8.628], [9.424, 3.727, 11.837], [9.993, 3.36, 5.82], [0.364, 5.136, 10.016], [2.512, 1.354, 10.861], [3.708, 4.437, 5.532], [0.604, 10.192, 9.473], [3.584, 1.677, 6.14], [1.358, 4.594, 12.256], [7.146, 3.866, 5.726], [2.978, 4.348, 9.925], [2.909, 8.299, 9.768], [8.447, 9.986, 9.552], [2.862, 7.818, 11.316], [5.812, 2.971, 5.495], [6.906, 0.543, 17.884], [0.742, 6.571, 23.89], [7.746, 6.57, 23.883], [4.245, 10.452, 22.412], [5.994, 2.616, 23.513], [7.745, 10.453, 22.414], [5.995, 4.087, 22.12], [9.497, 6.615, 21.927], [9.494, 2.616, 23.519], [5.216, 9.853, 13.703], [9.815, 2.296, 15.983], [5.517, 2.757, 18.742], [5.838, 1.933, 16.613], [5.996, 6.614, 21.927], [9.496, 4.087, 22.129], [4.281, 4.336, 18.518], [0.703, 0.085, 20.152], [4.422, 5.371, 20.204], [2.576, 1.436, 16.179], [7.745, 5.201, 22.41], [7.741, 3.764, 23.94], [2.741, 3.216, 19.203], [0.745, 5.203, 22.415], [7.783, 4.256, 18.41], [1.586, 5.793, 15.144], [7.671, 5.351, 20.271], [0.847, 4.18, 18.872], [2.36, 1.379, 19.873], [1.933, 0.713, 18.016], [0.565, 2.649, 20.136], [2.492, 1.367, 21.93], [2.494, 9.34, 22.129], [6.189, 1.218, 19.838], [0.21, 8.077, 19.07], [9.163, 6.93, 14.634], [0.743, 10.454, 22.416], [5.997, 1.364, 21.93], [6.096, 6.762, 19.774], [2.491, 6.618, 21.932], [4.378, 0.227, 17.108], [4.245, 5.202, 22.411], [4.97, 8.265, 18.736], [4.246, 6.568, 23.885], [4.853, 8.295, 15.956], [9.494, 9.338, 22.124], [4.246, 3.761, 23.938], [7.886, 2.641, 19.669], [5.996, 9.336, 22.123], [9.484, 1.397, 19.824], [7.774, 7.755, 19.468], [4.256, 0.523, 20.191], [0.744, 1.321, 23.89], [4.012, 2.887, 16.683], [9.467, 6.768, 19.827], [2.495, 2.615, 23.516], [0.683, 5.436, 20.315], [7.743, 9.012, 23.94], [0.742, 9.013, 23.941], [5.706, 1.45, 14.722], [9.291, 0.082, 18.119], [0.637, 9.538, 17.931], [2.494, 7.866, 23.517], [4.245, 9.01, 23.939], [0.745, 3.764, 23.943], [4.223, 4.981, 15.088], [7.745, 1.321, 23.889], [5.115, 6.765, 13.773], [4.244, 1.319, 23.885], [2.495, 4.088, 22.126], [9.494, 1.367, 21.933], [5.995, 7.864, 23.513], [9.494, 7.865, 23.513], [4.748, 0.65, 14.189], [9.232, 4.002, 14.895], [6.044, 5.42, 18.205], [7.313, 3.219, 16.744], [5.258, 5.574, 14.442], [9.937, 2.8, 17.866], [3.608, 3.477, 12.242], [3.422, 0.753, 14.538], [7.819, 0.177, 20.372], [2.519, 5.137, 17.555], [6.558, 5.064, 14.39], [9.574, 5.267, 18.418], [4.195, 9.013, 17.408], [9.763, 7.697, 15.463], [2.543, 4.74, 15.809], [8.187, 5.339, 15.048], [8.177, 0.424, 17.343], [2.529, 8.743, 17.434], [2.778, 8.217, 14.344], [0.652, 0.872, 15.796], [10.296, 8.496, 16.257], [7.982, 5.726, 16.577], [8.368, 0.875, 16.08], [4.344, 8.287, 14.224]]}, "structure_after_r2SCAN": {"cell_angstrom": [10.5, 10.5, 29.0], "elements": "Si Si Si Si O Si O O O O O O O O Si O Si O O O O Si Si O Si O Si Si O Si O Si O O Si O O Si Si O Si O O O Si O Si O O O O O O O O Si O O O Si O O O O O O Si O O O Si O O O O Hf Hf Hf O O Hf O Hf O Hf O O Hf O O Hf Hf O O Hf Hf O O Hf Hf O O O O Hf O O Hf O Hf O O Hf O O O O O O O Hf O O O O Hf Hf O O O O O Hf Hf O O O O O O O O Hf Hf B O O O B O O O O O O O V B V V B O O O O O O V", "tags": "101101010100101010011001100100000010100100011100110111110010110101011110122222222111122111122121111111221112212121212212111211212211122212122222111111111111111111111111", "positions_angstrom": [[5.184, 10.027, 11.712], [0.029, 0.477, 6.048], [3.912, 2.098, 11.375], [1.376, 1.155, 9.72], [0.359, 4.674, 5.409], [9.268, 2.516, 10.801], [9.82, 3.483, 7.431], [8.651, 1.198, 11.525], [0.684, 6.24, 7.618], [6.8, 9.783, 11.678], [0.181, 1.954, 5.396], [3.672, 9.9, 7.7], [10.25, 7.612, 9.806], [10.15, 7.222, 5.42], [4.449, 3.95, 9.307], [7.643, 7.976, 5.498], [10.286, 6.209, 8.957], [6.54, 6.491, 7.296], [8.519, 3.264, 5.128], [4.806, 10.188, 10.103], [1.412, 8.15, 11.874], [5.299, 6.483, 8.308], [2.772, 0.63, 7.099], [2.297, 3.61, 16.058], [8.294, 10.134, 11.176], [7.267, 3.893, 7.35], [9.726, 9.904, 8.569], [2.86, 4.743, 11.555], [4.418, 3.445, 7.799], [9.18, 8.419, 5.924], [9.658, 9.838, 5.249], [4.358, 3.107, 6.229], [4.987, 6.878, 5.217], [2.139, 1.494, 8.327], [10.485, 4.987, 11.605], [1.559, 10.446, 6.256], [4.169, 8.741, 12.125], [0.732, 6.16, 5.988], [6.57, 6.749, 5.708], [5.287, 7.996, 8.86], [3.713, 6.039, 5.88], [9.44, 8.628, 7.543], [3.912, 6.239, 7.484], [4.882, 2.654, 10.181], [4.163, 9.139, 9.067], [3.323, 6.307, 11.68], [8.556, 4.02, 8.305], [9.779, 0.637, 7.493], [4.735, 1.008, 12.246], [9.905, 6.43, 12.11], [2.232, 6.563, 5.487], [0.209, 2.174, 10.155], [5.415, 5.276, 9.39], [9.364, 9.074, 11.837], [8.331, 3.098, 9.611], [10.367, 7.863, 11.434], [7.074, 5.351, 5.057], [8.817, 5.601, 8.628], [9.466, 3.751, 11.855], [9.993, 3.36, 5.82], [0.365, 5.139, 10.03], [2.535, 1.336, 10.865], [3.708, 4.437, 5.532], [0.606, 10.199, 9.472], [3.584, 1.677, 6.14], [1.409, 4.652, 12.266], [7.146, 3.866, 5.726], [3.012, 4.401, 9.955], [2.959, 8.331, 9.832], [8.456, 9.992, 9.561], [2.95, 7.869, 11.395], [5.812, 2.971, 5.495], [7.57, 0.418, 18.357], [1.386, 6.43, 24.315], [8.389, 6.43, 24.308], [4.889, 10.311, 22.837], [6.638, 2.476, 23.938], [8.388, 10.313, 22.839], [6.638, 3.946, 22.545], [10.14, 6.475, 22.352], [10.137, 2.475, 23.944], [5.451, 9.835, 13.938], [10.004, 2.368, 16.278], [6.104, 2.569, 19.162], [6.388, 1.739, 17.071], [6.639, 6.474, 22.352], [10.139, 3.947, 22.554], [4.93, 4.208, 18.938], [1.395, -0.038, 20.513], [5.09, 5.22, 20.636], [2.94, 1.683, 16.479], [8.389, 5.061, 22.834], [8.384, 3.623, 24.365], [3.37, 3.143, 19.657], [1.389, 5.063, 22.84], [8.516, 4.14, 18.782], [2.252, 6.22, 15.806], [8.34, 5.188, 20.668], [1.471, 4.121, 19.236], [3.01, 1.292, 20.239], [2.502, 0.782, 18.276], [1.163, 2.517, 20.409], [3.135, 1.227, 22.355], [3.137, 9.199, 22.554], [6.796, 1.058, 20.256], [0.82, 7.978, 19.592], [9.912, 6.985, 15.11], [1.386, 10.313, 22.84], [6.64, 1.224, 22.354], [6.75, 6.581, 20.194], [3.134, 6.478, 22.356], [5.155, -0.009, 17.658], [4.888, 5.062, 22.836], [5.679, 8.009, 19.033], [4.89, 6.428, 24.31], [5.122, 8.191, 16.19], [10.137, 9.198, 22.548], [4.889, 3.621, 24.363], [8.534, 2.519, 20.033], [6.639, 9.196, 22.548], [10.07, 1.273, 20.285], [8.384, 7.652, 19.988], [4.87, 0.378, 20.612], [1.388, 1.181, 24.315], [4.642, 2.78, 17.105], [10.076, 6.662, 20.284], [3.138, 2.475, 23.94], [1.279, 5.279, 20.738], [8.387, 8.872, 24.365], [1.385, 8.873, 24.366], [6.227, 1.223, 15.158], [9.962, 0.055, 18.539], [1.305, 9.453, 18.516], [3.137, 7.726, 23.942], [4.889, 8.87, 24.364], [1.388, 3.624, 24.368], [4.892, 5.178, 15.619], [8.388, 1.181, 24.314], [5.268, 6.791, 13.915], [4.887, 1.179, 24.309], [3.138, 3.948, 22.551], [10.138, 1.226, 22.358], [6.638, 7.724, 23.938], [10.137, 7.725, 23.938], [5.186, 0.518, 14.673], [9.556, 4.035, 15.066], [6.726, 5.233, 18.631], [7.926, 3.031, 17.128], [5.737, 5.825, 14.765], [10.464, 2.961, 18.073], [3.631, 3.468, 12.255], [3.895, 0.742, 15.058], [8.451, 0.05, 20.811], [3.195, 5.144, 18.093], [7.107, 5.557, 14.693], [10.216, 5.295, 18.784], [4.816, 8.837, 17.814], [10.546, 7.747, 15.917], [3.202, 5.055, 16.307], [8.75, 5.495, 15.356], [8.816, 0.304, 17.775], [3.16, 8.679, 18.103], [3.019, 8.414, 14.51], [1.078, 1.351, 15.861], [11.027, 8.567, 16.73], [8.559, 5.615, 16.921], [8.92, 0.663, 16.475], [4.59, 8.339, 14.489]]}, "run_times": ["melt and quench of 2 cells with the learned potential PET-MAD, 64 runs (168 atoms): 3,073 to 8,856 s each on 4 vCPUs (AMD EPYC, Intel Xeon).", "r²SCAN relaxation, 128 runs (168 atoms): 133 to 904 s each on 16 vCPUs (AMD EPYC, Intel Xeon).", "HSE06 single point, 4 runs (168 atoms): 426 to 1,150 s each on 16 vCPUs (AMD EPYC, Intel Xeon)."]}